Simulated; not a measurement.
{"formula": "La3Pt2Ga4", "space_group": "C2/m", "property": "Bader charges", "method": {"name": "r²SCAN, with Bader's analysis of the density", "program": "our DFT code", "known_error": "In our tests on over 100 crystals, our DFT code's and VASP's mean charges of an element differed by 0.01 e in the median, and by about 0.3 e at most, in perchlorates, where our DFT code's match a calculation with all the electrons."}, "notes": ["Sites are numbered by element in the order of the structure's list, and are given only where an element's atoms differ by 0.05 e or more.", "A Bader charge is not an oxidation state: in a salt it's usually smaller, and in an alloy it also counts how the atoms share the space.", "Our own script averages the atoms' charges, and gives any maximum of the density on a bond between two like atoms of a non-metal or metalloid to those atoms.", "Electrons between the atoms, as in an electride, count as an atom's unless the density has a maximum there.", "The values leave out spin–orbit coupling."], "structure": {"cell": {"a": 11.17, "b": 4.314, "c": 9.165, "beta": 110.35}, "sites": [["La", "2a", 0, 0, 0], ["La", "4i", 0.3893, 0, 0.3114], ["Pt", "4i", 0.3357, 0, 0.699], ["Ga", "4i", 0.1399, 0, 0.431], ["Ga", "4i", 0.2726, 0, 0.9383]], "relaxed_in": "r²SCAN", "starting_structure": "a calculated one from the Alexandria database"}, "values": {"mean_charges_e": {"La": 1.48, "Pt": -1.57, "Ga": -0.33}, "charges_of_unlike_sites_e": {"La1": 1.54, "La2": 1.45, "Ga1": 0.0, "Ga2": -0.66}, "mean_basin_volumes_Å3": {"La": 23.2, "Pt": 27.5, "Ga": 20.6}}, "ground_state": {"method": "r²SCAN", "program": "our DFT code", "energy_above_hull_meV_per_atom": 73, "magnetic_order": "none"}, "notes_on_the_results": {"notes": ["The remaining notes are on the crystal's structure and ground state.", "Another structure of this formula, one from Alexandria in space group C2/m too but with its atoms arranged differently, lies 62 meV per atom below the crystal."]}, "run_times": {"this_property": ["Our DFT code, r²SCAN single point with Bader charges (9 atoms, 480 k-points): 16 s on 16 vCPUs (Intel Xeon)."]}}